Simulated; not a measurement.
{"formula": "NbCo3", "space_group": "P6_3mc", "property": "relaxed structure and ground state", "method": {"name": "r²SCAN0", "program": "dft", "in_general": "The crystal is relaxed with density functional theory in a plane-wave PAW code, using r²SCAN0, a hybrid of r²SCAN with a quarter of exact exchange, with spin. DFT starts from a learned potential's guess (PET-MAD or PET-OMat) where that lies near the starting structure, and from the starting structure too where the guess goes far. A few collinear magnetic orders are tried wherever a moment survives, and the relaxation keeps the starting symmetry unless such an order lowers it. All this is at 0 K, for perfectly ordered crystals, without zero-point energy, spin–orbit coupling, a Hubbard U or long-range dispersion forces. Here r²SCAN relaxes each crystal first and searches its magnetic orders. r²SCAN0 then relaxes it again on a coarser k-mesh, and its energy is corrected to the usual mesh by the change that r²SCAN shows between the two. In HSE06, where we tested it, that leaves an error of about 2 meV per atom in an insulator, and up to 20 in a metal. Where both functionals give a crystal no moments and a gap of over 0.15 eV, and r²SCAN shows that the coarser mesh displaces its structure, that is corrected in the same way.", "caveats": ["In a magnetic alloy or element, r²SCAN0 has several states of the d orbitals, and one of lower symmetry may lie below this one. In our tests in HSE06 one did in four of eight such metals, by 0.04 to 0.21 eV per atom.", "The hcp Co that was compared keeps the crystal's symmetry. In our tests in HSE06, a state of its d orbitals with lower symmetry lay up to 0.11 eV per atom below that, though still above fcc Co.", "The real crystal is a Laves phase of the MgNi₂ type, with Co on a quarter of the Nb sites. This is an ordered model of it."]}, "notes": ["r²SCAN0 began from r²SCAN's result, and ran on a coarser k-mesh. Its energy is corrected to the usual mesh by the change that r²SCAN shows between the two, which in a metal leaves it uncertain by 5 to 20 meV per atom.", "The hcp Co that was compared keeps the crystal's symmetry. In our tests in HSE06, a state of its d orbitals with lower symmetry lay up to 0.11 eV per atom below that, though still above fcc Co."], "caution": "Some of these results are doubtful; see the notes after them.", "structure": {"cell": {"a": 4.721, "c": 16.481}, "sites": [["Nb", "2a", 0, 0, 0], ["Nb", "2a", 0, 0, 0.1844], ["Nb", "2b", "1/3", "2/3", 0.2658], ["Co", "2b", "1/3", "2/3", 0.4407], ["Co", "2b", "1/3", "2/3", 0.7242], ["Co", "2b", "1/3", "2/3", 0.9753], ["Co", "6c", 0.1651, 0.8349, 0.8521], ["Co", "6c", 0.5001, 0.4999, 0.5956]], "relaxed_in": "r²SCAN0", "starting_structure": "a calculated one from the Materials Project", "before_relaxation": {"space_group": "P6_3mc", "cell": {"a": 4.72, "c": 15.472}, "sites": [["Nb", "2a", 0, 0, 0], ["Nb", "2a", 0, 0, 0.19], ["Nb", "2b", "1/3", "2/3", 0.2693], ["Co", "2b", "1/3", "2/3", 0.4484], ["Co", "2b", "1/3", "2/3", 0.7239], ["Co", "2b", "1/3", "2/3", 0.9725], ["Co", "6c", 0.1648, 0.8352, 0.8505], ["Co", "6c", 0.4997, 0.5003, 0.5988]]}}, "values": {"volume_Å3_per_atom": 13.26, "density_g_per_cm3": 8.45, "formation_energy_eV_per_atom": -0.057, "band_gap_eV": 0.0, "magnetic_order": "ferromagnetic", "net_spin_moment_μB_per_formula_unit": 6.04, "largest_atomic_spin_moment_μB": 2.22}, "notes_on_the_results": {"notes": ["Relaxed NbCo₃: space group P6_3mc, 24 atoms in the primitive cell, 13.26 Å³ per atom, 8.45 g/cm³", "Neighbours: Nb1 has 15 Co at 2.76 to 2.90 Å and 1 Nb at 3.04 Å. Nb2 has 12 Co (6 at 2.78, 3 at 2.80 and 3 at 3.08 Å) and 4 Nb at 3.04 Å. Nb3 has 13 Co at 2.76 to 3.12 Å and 3 Nb at 3.04 Å. Co1 has 12 Co (6 at 2.78, 3 at 2.79 and 3 at 2.89 Å) and 4 Nb (1 at 2.88 and 3 at 2.90 Å). Co2 has 6 Co at 2.52 Å and 6 Nb (3 at 2.80 and 3 at 2.81 Å) [icosahedron]. Co3 has 9 Co (3 at 2.40, 3 at 2.45 and 3 at 2.79 Å) and 3 Nb at 2.76 Å [icosahedron]. Co4 has 8 Co at 2.34 to 2.78 Å and 4 Nb (2 at 2.76, 1 at 2.79 and 1 at 3.08 Å) [icosahedron]. Co5 has 7 Co (6 at 2.36 to 2.52 and 1 at 2.89 Å) and 5 Nb (2 at 2.78, 2 at 2.84 and 1 at 3.12 Å) [icosahedron].", "Formation energy: −0.057 eV per atom, from bcc Nb (space group Im-3m) and hcp Co (space group P6_3/mmc, antiferromagnetic in the lowest state that our search found in r²SCAN0, unlike the real metal).", "Magnetism: ferromagnetic, with a net moment of 6.04 μB per formula unit (μ₀M = 1.328 T). The moments within atomic spheres, whose radii are about 0.4 of each atom's shortest bond and so grow with it, are Nb1 −0.09, Nb2 0.40, Nb3 0.06, Co1 1.97, Co2 2.04, Co3 2.00, Co4 2.22, Co5 2.21 μB. This order is the lowest that a search in r²SCAN found from 31 collinear starts. In r²SCAN itself, the best order with opposed spins lies 10.7 meV per Co above parallel spins.", "A second start, with a U on the open shells, didn't converge in at least one of the states that were compared. So a lower state may have been missed, which can lie 0.2 eV per atom below this one. In a magnetic alloy or element, r²SCAN0 has several states of the d orbitals, and one of lower symmetry may lie below this one. In our tests in HSE06 one did in four of eight such metals, by 0.04 to 0.21 eV per atom.", "r²SCAN had relaxed the crystal to 12.56 Å³ per atom.", "Band gap (r²SCAN0): none, so it is a metal."]}, "run_times": {"this_calculation": ["The learned potential PET-OMat, first guess at the structure, which DFT may not use (24 atoms): 7 s on 4 vCPUs (Intel Xeon).", "r²SCAN single point (24 atoms, 50 k-points, spin-polarised): 5.2 min on 4 vCPUs (Intel Xeon).", "r²SCAN single point, 12 runs (24 atoms, 192 k-points, spin-polarised, light settings): 46 s to 8.9 min each on 16 vCPUs, summing to 62 min.", "r²SCAN single point, 2 runs (spin-polarised, light settings): 8.1 min (24 atoms, 192 k-points) and 48 min (48 atoms, 128 k-points) on 32 vCPUs (Intel Xeon).", "r²SCAN relaxation, 5 runs (spin-polarised): from 58 s (24 atoms, 192 k-points, 7 steps) to 2.2 min (48 atoms, 128 k-points, 6 steps) on 16 vCPUs (AMD EPYC), summing to 6.6 min.", "r²SCAN single point, 2 runs (24 atoms): 31 s (32 k-points, spin-polarised) and 57 s (192 k-points, light settings) on 4 vCPUs.", "r²SCAN single point, 23 runs (spin-polarised): from 19 s (24 atoms, 192 k-points, light settings) to 6.3 min (48 atoms, 225 k-points) on 16 vCPUs, summing to 23 min.", "r²SCAN single point, with its SCF unconverged, 2 runs (spin-polarised, light settings): 8.6 min (24 atoms, 192 k-points) and 9.2 min (48 atoms, 128 k-points) on 16 vCPUs (AMD EPYC).", "r²SCAN0 single point, 3 runs (spin-polarised): from 66 min (24 atoms, 32 k-points) to 4.2 h (48 atoms, 16 k-points) on 32 vCPUs, summing to 7.5 h.", "r²SCAN0 single point, with its SCF unconverged, 2 runs (24 atoms, 32 k-points, spin-polarised): 1.8 to 5.0 min each on 32 vCPUs.", "r²SCAN0 relaxation, 2 runs (spin-polarised, 7 steps): 95 min (24 atoms, 32 k-points) and 4.2 h (48 atoms, 16 k-points) on 32 vCPUs.", "Together these used 489 vCPU-hours."]}}